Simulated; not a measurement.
{"formula": "CdI2", "space_group": "P-3m1", "property": "electric field gradients and quadrupole couplings", "method": {"name": "r²SCAN+rVV10", "program": "dft", "known_error": "In our tests on 74 crystals, 83 quadrupole couplings of various elements lay typically 10% from the measured ones, and within 25% four times in five, though small ones can be far off."}, "notes": ["The gradients are for atoms at rest. Vzz is the tensor's principal value of largest size. A coupling is the size of eQVzz/h, for the isotope's tabulated quadrupole moment Q (Stone, IAEA, INDC(NDS)-0833, 2021). A site's number counts its element's sites in the structure's order.", "Spin–orbit coupling is left out, which can move the gradients at and beside I. In our tests it moved some heavy elements' by next to nothing, and Bi's in Bi₂Se₃ by over half.", "The remaining notes are on the crystal's structure and ground state.", "The gap of a halide in r²SCAN+rVV10 is typically 25 to 35% too narrow, by our tests.", "With spin–orbit coupling a gap in r²SCAN+rVV10 is usually too narrow, so it needn't be nearer the real one than the gap without."], "values": {"sites": {"Cd1": {"Vzz_1e21_V_per_m2": 0.0}, "Cd2": {"Vzz_1e21_V_per_m2": -0.014, "asymmetry": 0.0}, "Cd3": {"Vzz_1e21_V_per_m2": 0.0}, "I1": {"Vzz_1e21_V_per_m2": -4.91, "asymmetry": 0.0, "Vzz_axis": "along c", "isotope": "127I", "quadrupole_coupling_size_MHz": 81.6, "highest_NQR_line_MHz": 24.5}, "I2": {"Vzz_1e21_V_per_m2": -4.79, "asymmetry": 0.0, "Vzz_axis": "along c", "isotope": "127I", "quadrupole_coupling_size_MHz": 79.7, "highest_NQR_line_MHz": 23.9}, "I3": {"Vzz_1e21_V_per_m2": -5.13, "asymmetry": 0.0, "Vzz_axis": "along c", "isotope": "127I", "quadrupole_coupling_size_MHz": 85.4, "highest_NQR_line_MHz": 25.6}, "I4": {"Vzz_1e21_V_per_m2": -5.25, "asymmetry": 0.0, "Vzz_axis": "along c", "isotope": "127I", "quadrupole_coupling_size_MHz": 87.4, "highest_NQR_line_MHz": 26.2}}}, "structure": {"cell": {"a": 4.246, "c": 27.575}, "sites": [["Cd", "1a", 0, 0, 0], ["Cd", "1b", 0, 0, 0.5], ["Cd", "2d", "1/3", "2/3", 0.25], ["I", "2c", 0, 0, 0.1876], ["I", "2d", "1/3", "2/3", 0.4376], ["I", "2d", "1/3", "2/3", 0.6877], ["I", "2d", "1/3", "2/3", 0.9376]], "relaxed_in": "r²SCAN+rVV10", "starting_structure": "a calculated one from the Materials Project"}, "ground_state": {"method": "r²SCAN+rVV10", "program": "dft", "energy_above_hull_meV_per_atom": 0, "magnetic_order": "none"}, "notes_on_the_results": {"notes": ["By Löwdin's projections, I1's p orbital along the axis of Vzz holds 1.87 electrons, and the two across it 1.84 each on average; I3's p orbital along the axis of Vzz holds 1.87 electrons, and the two across it 1.84 each on average; I4's p orbital along the axis of Vzz holds 1.87 electrons, and the two across it 1.84 each on average. These counts move charge from anions to cations, so they compare only between sites with like neighbours, and to about 0.03 electron. In our tests an imbalance of under 0.2 electron followed the gradient poorly.", "At Cd1 and Cd3, Vzz is under 0.005 in size, and is counted as zero."]}, "run_times": {"this_property": ["r²SCAN+rVV10 single point with electric field gradients (12 atoms, 144 k-points): 36 s on 4 vCPUs (AMD EPYC).", "r²SCAN+rVV10 single point (12 atoms, 144 k-points): 40 s on 4 vCPUs (AMD EPYC).", "Together these used 5.1 vCPU-minutes."]}}